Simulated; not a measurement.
{"film": "amorphous In–Ga–Zn oxide (In:Ga:Zn = 1:4:1)", "defect": "an oxygen vacancy", "series": "Oxygen vacancies in amorphous In–Ga–Zn oxide (In:Ga:Zn = 1:4:1), from site to site", "method": "Plane-wave PAW DFT in our DFT code, at the one k-point (¼, ¼, ¼) and at the film's own fixed lattice. r²SCAN found the structures, with the middle of a smooth cutoff at 330 eV in the searches and then at 540 eV. HSE06, DD-PBE0 and HISS are single points at those structures, at 510 eV. DD-PBE0 has 1/ε∞ = 0.294 of exact exchange, by the film's calculated ε∞, and HISS is a double range-separated hybrid. An even number of electrons was relaxed without spin, and then tested for a lower magnetic state in r²SCAN, but in the hybrids only at saddles with a narrow gap. \"HSE06, relaxed\" is no single point, but has each structure converged again in HSE06. At each charge DFT relaxed starting structures about the site, and for a full shell that stayed there a learned potential proposed more. The lowest form at the site was taken, which needn't be the lowest in the cell. Where hops were searched, it then settled, step by step, into any lower minimum that it reaches with its electrons kept, either over less than 0.2 eV or, if that minimum is no hop away, by a way no higher than its lowest hop. Values are for the settled form unless they say otherwise. A vacancy lies at that O site of the perfect film which is left over when all O are matched to those by the least movement, so it can move while trapped electrons stay on some of the same metals. An ionised one often settles at another site, and its main level then includes that move. Annealing, which wasn't done, would let an ionised one find lower sites and the glass close up further about it, and so raise its levels. A formation energy has the Fermi level at the conduction edge, counts O from ½O₂ and H from ½H₂ at rest, and has Kumagai and Oba's correction for a charge's images. A level (q/q′) is the Fermi level at which those charges tie. Levels are counted from the same method's conduction edge in the perfect cell, with its atoms at rest, so a negative one is in the gap and a positive one in the band. That edge is at Γ, from a 2×2×2 mesh. Electrons that spread over more than a quarter of the atoms are the band's, and give no value. Atoms' shares and charges, lengths and harmonic wavenumbers are r²SCAN's. A free energy adds the ideal gas and three modes for each atom that comes or goes, and no other change in the film's vibrations or edges. To see whether the glass itself had relaxed, each full shell's form was undone, with any missing O put back in the best of up to 25 holes. A form one hop away wasn't, and may include such a gain. It's the end of one of the lowest few hops, and others may end lower. In, Ga and Zn count as bonded to O within 2.65, 2.35 and 2.5 Å, and to H within 2.45, 2.2 and 2.25. A bond to O is broken or made if it passes that by 0.15 Å on both sides. Coordinates are in Å from the O, the vacant site, the H or the middle of two H.", "film's_making": "The film is modelled by 8 cubic, periodic and stoichiometric cells of 174 atoms, with no surface and no hydrogen of their own. A learned potential cooled each from a melt, at 10 K/ps from 1,900 to 700 K, at no pressure. r²SCAN relaxed the cells to zero pressure, though a cube keeps a shear stress of about 1 GPa, and aged them: it put a vacancy (neutral, and +2) or a proton at each O, or a hydride beside each metal atom, relaxed, undid that and relaxed again, and kept any form that was over 0.04 eV lower with no O–O or metal–metal bond. A wider search can still find lower ones. A sputtered or ALD film isn't made so, and its structure may differ.", "known_errors": "At 34 sites r²SCAN's search was repeated with twice the effort and another seed. Of their 60 forms, 49 kept their energy within 0.05 eV. Seven came out lower, by up to 0.4 eV (about 30% of r²SCAN's gap), and four higher, by up to 0.75. Forms in five compositions were relaxed again in cells eight times as large, in r²SCAN at the lower cutoff and with no new search. Some bare vacancies then gave their electrons to the band, and fell by 0.4 to 1.5 eV (30% of r²SCAN's gap or more), so the small cell can hold forms that a film wouldn't. They were all three neutral ones whose filled level lay within 0.3 eV of the conduction edge, three of 13 from there to 0.7, and seven of nine at +1 within 0.6, but none of 13 deeper forms. With electrons kept at the defect, 39 levels moved by 0.05 eV (root mean square; 4% of that gap), and 81 formation energies by 0.06, but 20 others, in which more than five atoms move over 0.5 Å, by 0.18 (15%). At the same structures, 16 r²SCAN levels differed in VASP by 0.04 eV, and 40 formation energies by 0.07 (root mean squares; 3 and 5% of the gap). From each method's conduction edge, 29 levels lay on average 0.57 eV higher in r²SCAN than in the RPA with G₀W₀'s edge, and 0.40 higher in HSE06 (19 and 14% of G₀W₀'s gap). DD-PBE0's and HISS's differed from the RPA's by 2 and 5% of it (root mean squares), though their gaps are 17% wider. Where the ionised vacancy barely stays at its site, how far it settles depends on the search. ", "lab_check": "We found no measured thermodynamic level or formation energy of this defect in an amorphous film, so those and their trends with composition are unchecked. In crystalline ZnO, each method makes the vacancy deep, with no stable +1 charge, as is observed. Its filled level's depth there was 32% (1.0 eV) less than its absorption peak's energy in HSE06, which misses our bar of 0.8 eV, and 9 to 11% less in DD-PBE0 and HISS. With no bar set, 53 neutral vacancies' filled levels in amorphous InGaZnO₄ were compared with the mean optical depths of states in two sorts of transistor, which were put down to vacancies only by comparison with DFT. On average HSE06's were 17 and 31% too shallow, DD-PBE0's 36 and 13% too deep, and HISS's within 15%. HSE06's gap of amorphous InGaZnO₄ is 21% under measured ones, and DD-PBE0's and HISS's are 8 to 9% over.", "cell": {"atoms": "In12 Ga48 Zn12 O102", "side_Å": 12.87, "film's_density_g/cm³": 5.53}, "site": "cell 4, site 108 (Ga2Zn), an O that was chosen at random, apart from its cell's others, but its defect then led to a lower form of the cell, in which it needn't be a typical one", "that_O_in_the_perfect_film": {"its_metals_(and_how_many_O_each_has)": "Ga at 1.81 Å (4 O), Ga at 1.87 Å (5 O), Zn at 2.03 Å (5 O)", "Bader_charge_e": -1.31, "electron's_potential_energy_over_the_mean_at_O_eV": 0.39, "atoms_within_3.5_Å_xyz": "O 0.00 0.00 0.00; Ga -1.14 -1.29 -0.58; Ga 0.23 0.93 1.61; Zn -0.38 1.28 -1.52; O 2.00 0.26 1.68; O -1.85 -0.09 -1.90; O -1.41 1.88 1.52; O 0.22 -2.48 1.31; Ga 1.75 -1.58 1.60; O 0.83 2.75 -0.42; O -0.16 -2.53 -1.55; O 1.28 1.20 -2.74; O -2.70 -1.96 0.13; O -0.09 0.14 3.39"}, "cell's_gap_eV": {"r²SCAN": 1.65, "HSE06": 2.77, "DD-PBE0": 3.9, "HISS": 3.68, "HSE06, relaxed": 2.83}, "calculated_static_permittivity_in_the_correction": 11.9, "charges": [{"charge": "+2", "starting_structures": "28, of which 3 went to another place or bonding", "film's_change": {"furthest_move": "O by 1.51 Å", "move_over_0.5_Å": "8 O, 4 Ga and 2 Zn", "bonds_broken": "5 Ga–O and 1 Zn–O", "bonds_made": "1 In–O, 5 Ga–O and 1 Zn–O"}, "atoms_within_3.5_Å_xyz": "Ga -1.18 -1.13 -0.08; O -1.17 0.46 1.08; Ga 0.21 0.83 2.22; O -1.85 -0.11 -1.64; O 1.81 0.12 1.76; O -0.19 -2.24 -1.34; O 0.01 -2.22 1.40; Zn -0.67 1.25 -2.25; Ga 1.75 -1.73 1.64; O 1.18 1.15 -2.90; O -2.77 -1.93 0.43; O 2.67 -2.19 0.12; Ga 1.60 -2.80 -1.29", "formation_energy_eV": {"r²SCAN": 3.91, "HSE06": 4.2, "DD-PBE0": 5.23, "HISS": 5.3, "HSE06, relaxed": 4.26}, "of_which_the_images'_correction_in_r²SCAN_eV": 0.49, "a_lower_form_one_hop_away": {"hop": "the vacancy moves", "barrier_in_r²SCAN_eV": 1.01, "formation_energy_eV": {"r²SCAN": 3.56, "HSE06": 3.93, "DD-PBE0": 4.96, "HISS": 4.95, "HSE06, relaxed": 4.01}}}, {"charge": "+1", "starting_structures": "5, of which 1 gave electrons to the conduction band", "trapped_electrons": {"of_the_highest_filled_level": "Ga with 4 O has 38% (and gains 0.50 e)"}, "film's_change": {"furthest_move": "Ga by 1.05 Å", "move_over_0.5_Å": "3 Ga, 5 O and 1 Zn", "bonds_broken": "3 Ga–O and 1 Zn–O", "bonds_made": "3 Ga–O and 1 Zn–O"}, "trapped_electrons'_Kohn–Sham_level_eV": {"r²SCAN": -0.59, "HSE06": -1.05, "DD-PBE0": -2.02, "HISS": -1.55, "HSE06, relaxed": -1.17}, "formation_energy_eV": {"r²SCAN": 4.28, "HSE06": 4.34, "DD-PBE0": 4.88, "HISS": 5.06, "HSE06, relaxed": 4.37}, "of_which_the_images'_correction_in_r²SCAN_eV": 0.15}, {"charge": "0", "starting_structures": "32", "trapped_electrons": {"of_the_highest_filled_level": "Ga with 3 O has 21% (and gains 0.66 e), Ga with 3 O has 17% (and gains 0.57 e)", "closest_of_those_metals": "Ga–Ga at 2.52 Å, against 3.40 in the perfect film"}, "film's_change": {"furthest_move": "O by 1.01 Å", "move_over_0.5_Å": "4 O, 2 Zn and 2 Ga", "bonds_broken": "3 Ga–O and 2 Zn–O", "bonds_made": "1 Ga–O and 1 Zn–O"}, "atoms_within_3.5_Å_xyz": "Ga -0.15 0.27 1.49; Ga -1.10 -1.14 -0.37; O 1.76 0.11 1.57; O -1.87 -0.12 -1.88; O -1.47 1.67 1.49; Zn -0.65 1.24 -2.34; O -0.17 -2.41 -1.44; O 0.19 -2.49 1.50; Ga 1.81 -1.76 1.63; O 1.23 1.28 -2.81; O -2.72 -2.00 0.07; O -0.20 0.07 3.42", "trapped_electrons'_Kohn–Sham_level_eV": {"r²SCAN": -1.59, "HSE06": -2.32, "DD-PBE0": -3.35, "HISS": -2.99, "HSE06, relaxed": -2.37}, "formation_energy_eV": {"r²SCAN": 3.75, "HSE06": 3.45, "DD-PBE0": 3.47, "HISS": 3.57, "HSE06, relaxed": 3.45}}], "level_(+2/0)_from_the_conduction_edge_eV": {"r²SCAN": -0.08, "HSE06": -0.38, "DD-PBE0": -0.88, "HISS": -0.86, "HSE06, relaxed": -0.41}, "that_level_with_the_lower_forms_one_hop_away_eV": {"r²SCAN": 0.09, "HSE06": -0.24, "DD-PBE0": -0.74, "HISS": -0.69, "HSE06, relaxed": -0.28}, "stable_charge_at_the_conduction_edge,_before_any_hop": {"r²SCAN": "0", "HSE06": "0", "DD-PBE0": "0", "HISS": "0", "HSE06, relaxed": "0"}, "those_methods_agree_on_it": true, "levels_with_every_charge_at_the_chosen_site_eV": {"(+2/+1)": {"r²SCAN": 0.37, "HSE06": 0.14, "DD-PBE0": -0.35, "HISS": -0.24, "HSE06, relaxed": 0.11}, "(+1/0)": {"r²SCAN": -0.53, "HSE06": -0.89, "DD-PBE0": -1.41, "HISS": -1.49, "HSE06, relaxed": -0.92}}, "correlation_energy_U_there,_the_second_electron's_level_less_the_first's_eV": {"r²SCAN": -0.9, "HSE06": -1.03, "DD-PBE0": -1.07, "HISS": -1.25, "HSE06, relaxed": -1.03}, "notes": ["Adding this defect and undoing it lowered the cell by 0.48 eV in r²SCAN, so the search began again from the lower cell, in which the chosen O may have moved, and all values are counted from that.", "At charge +2, the film doesn't go back once the defect is undone, but in r²SCAN stays 0.22 eV over where it began.", "At charge +1, in r²SCAN, the highest filled level lies over the conduction edge or within 0.6 eV of it, so in a larger cell the band may take its electrons.", "In r²SCAN, the other charge is the stable one after that hop."], "note_on_the_runs": "A run of rough relaxations has up to four, with the time of all and the steps of the longest.", "run_times": ["rough r²SCAN relaxations of a search, in our DFT code, 101 runs (173 to 174 atoms): 69 to 2,607 s each on 4 vCPUs (AMD EPYC, Intel Xeon).", "relaxations with a learned potential, and not DFT, 6 runs (173 atoms): 5 to 6 s each on one shared H100.", "r²SCAN relaxation and single point, in our DFT code, 8 runs (173 to 174 atoms): 211 to 599 s each on 8 vCPUs (AMD EPYC, Intel Xeon).", "single points in HSE06, DD-PBE0, HISS, with the search for lower states, in our DFT code, 3 runs (173 to 174 atoms): 39 to 45 s each on one H100.", "HSE06 relaxation and single point, in our DFT code, 3 runs (173 to 174 atoms): 26 to 29 s each on one H100.", "single points in HSE06, DD-PBE0, HISS, with the search for lower states, in our DFT code (173 atoms): 3,507 s on 16 vCPUs (Intel Xeon 6975P-C).", "HSE06 relaxation and single point, in our DFT code (173 atoms): 2,906 s on 16 vCPUs (Intel Xeon Platinum 8488C).", "the molecule O₂ in each method, in our DFT code (2 atoms): 68 s on one H200.", "r²SCAN force constants by finite differences, in our DFT code (174 atoms): 787 s on 8 vCPUs (Intel Xeon).", "rough r²SCAN relaxations of a search, in our DFT code (174 atoms): 8 s on one H200.", "single points in r²SCAN, HSE06, DD-PBE0, HISS, with the search for lower states, in our DFT code (174 atoms): 139 s on one H100.", "single points in HSE06, with the search for lower states, in our DFT code (174 atoms): 2,074 s on 32 vCPUs (Intel Xeon).", "r²SCAN relaxation and single point, in our DFT code (174 atoms): 13 s on one H200."]}